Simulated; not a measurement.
{"formula": "C16H14FeN6S4", "space_group": "P-1", "property": "relaxed structure and formation energy", "method": {"name": "r²SCAN+rVV10", "program": "dft", "known_error": "On molecular and organic crystals with hydrogen in our tests, none with a Hubbard U, it put 14 formation energies 0.1 eV per atom below their measured enthalpies, and made volumes 5% too small, on average. Its competing phases and elements may have used one too. Put on one zero, their energies agreed within 0.13 meV per atom in nine of ten, but about one magnetic run in fifty ended in another state."}, "notes": ["DFT took every step of the relaxation. No distortion of lower symmetry was looked for, except any that an order of spins or orbitals brings, so the crystal may be unstable against one.", "The hull is built from a list of measured and predicted phases of these elements, in the same method. Most of those were relaxed by a learned potential and then loosely by DFT, which in a few left the potential's cell as it was.", "In our tests the cohesive energies of 22 transition metals missed by 0.4 eV per atom on average, and a compound carries its elements' errors in proportion.", "The formation energy leaves out zero-point energy, which matters with so much hydrogen, and in our tests those of compounds rich in N–H bonds lay 0.06 to 0.19 eV per atom below their measured enthalpies.", "An organic compound can lie far above the hull and still keep, since its bonds change only over high barriers.", "The groups are judged by their atoms' distances, and leave out bonds to metals.", "A label such as C1 counts that element's sites, in the structure's order.", "Our list of phases has no other structure of this formula, so none was compared.", "Without a U, the gap in r²SCAN+rVV10 of a compound with moments on an open d shell can be several times too narrow.", "r²SCAN+rVV10 can choose the wrong magnetic order, or give one to a crystal that really has none."], "caution": "Some of these results are doubtful; see the notes after them.", "structure": {"cell": {"a": 5.664, "b": 9.022, "c": 10.509, "alpha": 105.32, "beta": 102.64, "gamma": 102.81}, "sites": [["Fe", "1a", 0, 0, 0], ["C", "2i", 0.0233, 0.4214, 0.7926], ["C", "2i", 0.039, 0.9062, 0.7002], ["C", "2i", 0.1047, 0.4932, 0.2724], ["C", "2i", 0.3438, 0.801, 0.2887], ["C", "2i", 0.3608, 0.5633, 0.3479], ["C", "2i", 0.4153, 0.81, 0.9802], ["C", "2i", 0.4797, 0.7197, 0.3545], ["C", "2i", 0.498, 0.5243, 0.5761], ["N", "2i", 0.0426, 0.0403, 0.2093], ["N", "2i", 0.0988, 0.7288, 0.2178], ["N", "2i", 0.2527, 0.8648, 0.0012], ["H", "2i", 0.0036, 0.7935, 0.1709], ["H", "2i", 0.0052, 0.3722, 0.2639], ["H", "2i", 0.2211, 0.468, 0.8531], ["H", "2i", 0.3009, 0.4938, 0.5776], ["H", "2i", 0.3222, 0.2208, 0.5875], ["H", "2i", 0.4217, 0.9227, 0.2907], ["H", "2i", 0.4176, 0.3459, 0.3741], ["S", "2i", 0.1503, 0.8308, 0.5779], ["S", "2i", 0.359, 0.2668, 0.0504]], "relaxed_in": "r²SCAN+rVV10", "before_relaxation": {"source": "a measured one from the Crystallography Open Database", "space_group": "P-1", "cell": {"a": 5.682, "b": 9.096, "c": 10.926, "alpha": 105.59, "beta": 103.63, "gamma": 101.38}, "sites": [["Fe", "1a", 0, 0, 0], ["C", "2i", 0.0213, 0.4178, 0.7863], ["C", "2i", 0.0464, 0.9068, 0.7084], ["C", "2i", 0.1081, 0.4995, 0.279], ["C", "2i", 0.3348, 0.801, 0.2958], ["C", "2i", 0.3601, 0.5686, 0.3546], ["C", "2i", 0.4247, 0.8097, 0.9874], ["C", "2i", 0.4711, 0.7218, 0.3616], ["C", "2i", 0.4944, 0.519, 0.5714], ["N", "2i", 0.0277, 0.0448, 0.2026], ["N", "2i", 0.0944, 0.7294, 0.2237], ["N", "2i", 0.2661, 0.8638, 0.0111], ["H", "2i", 0.0109, 0.78, 0.1822], ["H", "2i", 0.0276, 0.3971, 0.2727], ["H", "2i", 0.1894, 0.4642, 0.8374], ["H", "2i", 0.32, 0.4896, 0.5701], ["H", "2i", 0.3607, 0.2289, 0.5886], ["H", "2i", 0.4095, 0.9042, 0.3014], ["H", "2i", 0.4363, 0.3676, 0.3823], ["S", "2i", 0.1495, 0.8377, 0.5853], ["S", "2i", 0.3528, 0.269, 0.0492]]}}, "values": {"formation_energy_eV_per_atom": -0.005, "energy_above_hull_meV_per_atom": 221, "cohesive_energy_eV_per_atom": 4.93, "band_gap_eV": 0.59, "gap_is_direct": true, "least_direct_gap_eV": 0.59, "density_g_per_cm3": 1.63, "volume_Å3_per_atom": 11.77, "magnetic_order": "ferromagnetic", "kind_of_order_is_decided_in_this_method": false, "net_moment_μB_per_formula_unit": 4.0, "covalent_groups_of_non_metals_per_formula_unit": {"C12H14N2": 1, "CNS": 4}, "dimensions_of_bonding": 1, "is_polar": false, "nearest_neighbours_Å": {"N–H": 1.03, "C–H": 1.08, "C–N": 1.17, "C–C": 1.38, "C–S": 1.61, "Fe–N": 2.08}, "neighbours": {"Fe": "4 N at 2.08 Å and 2 S at 2.63 Å [FeN₄S₂ octahedron]", "C1 and C4": "1 H at 1.08 Å, 1 N at 1.34 Å and 1 C at 1.38 Å (N–C–C 120°)", "C2 and C6": "1 N at 1.17 to 1.18 Å and 1 S at 1.61 to 1.63 Å (N–C–S 179 to 180°)", "C3 and C7": "1 H at 1.08 to 1.09 Å and 2 C at 1.38 to 1.40 Å (C–C–C 120°)", "C5": "3 C (2 at 1.40 and 1 at 1.49 Å)", "C8": "2 H at 1.09 Å (108° apart) and 2 C at 1.49 and 1.55 Å (C–C–C 110°)", "N1 and N3": "1 C at 1.17 to 1.18 Å and 1 Fe at 2.08 Å (C–N–Fe 143 to 162°)", "N2": "1 H at 1.03 Å and 2 C at 1.34 Å (C–N–C 123°)", "H1": "1 N at 1.03 Å, facing 1 N at 2.11 Å (N–H···N 135°)", "H2, H3, H4, H5, H6 and H7": "1 C at 1.08 to 1.09 Å", "S1": "1 C at 1.61 Å", "S2": "1 C at 1.63 Å and 1 Fe at 2.63 Å (C–S–Fe 99°)"}, "lowest_mixture_of_other_formulas": [{"formula": "C", "share_of_atoms": 0.35}, {"formula": "C3H6N6", "space_group": "P2_1/c", "share_of_atoms": 0.203, "formation_energy_eV_per_atom": -0.23}, {"formula": "NH4FeS2", "space_group": "C2/m", "share_of_atoms": 0.195, "formation_energy_eV_per_atom": -0.474, "structure_is_from": "our own calculations"}, {"formula": "(NH4)2S", "space_group": "Fm-3m", "share_of_atoms": 0.145, "formation_energy_eV_per_atom": -0.377, "structure_is_from": "OQMD"}, {"formula": "(NH4)2S5", "space_group": "P2_1/c", "share_of_atoms": 0.107, "formation_energy_eV_per_atom": -0.3, "structure_is_from": "the Materials Project"}], "energy_above_that_mixture_meV_per_atom": 221}, "measured": ["Measured at an unlisted temperature: a = 5.682 Å, b = 9.096 Å, c = 10.926 Å, α = 105.59°, β = 103.63° and γ = 101.38° (Acta Crystallographica E, 2011; COD 2232171). The relaxed volume is 5.0% smaller. In the measured cell, the relaxed fractional coordinates put every atom but H within 0.12 Å of its measured place, and every H within 0.24 Å. A measured place of H is often rough, above all where it was found with X-rays, which hardly see H and put it too near the atom that it is bonded to.", "Measured: volume 12.38 Å³/atom (293 K, diffraction)."], "notes_on_the_results": {"notes": ["Another state ties with parallel spins, which are shown by convention.", "The strongest bonds, judged by their lengths, form chains and separate C₁₂H₁₄N₂ groups, and the shortest contact between those is N–H at 2.11 Å. Between atoms other than H it is N–N at 2.92 Å.", "Started from a learned potential's guess instead, DFT ends with 4 of the 41 atoms over 0.15 Å from the places that are given, by up to 0.27 Å for N, in a cell that is strained by up to 5%, and with other spins. That is 321 meV higher for all 41 atoms together, though on another k-mesh.", "The formation energy is relative to ferromagnetic bcc Fe, graphite, N₂ molecules, H₂ molecules and orthorhombic S₈.", "The magnetic order is undecided, since the lowest states are too close to rank with confidence.", "The band gap is direct, at the zone-boundary point k = (0, 0.5, 0). Both edges of the gap belong to the minority spin. The valence bands are as high at Γ, to within 0.01 eV. Here k is in the reciprocal axes of the conventional cell."]}, "run_times": {"relaxation_and_ground_state": ["The learned potential PET-OMat, first guess at the structure, which DFT may not use (41 atoms): 21 s on 4 vCPUs (AMD EPYC).", "r²SCAN+rVV10 single point, 17 runs: from 11 s (41 atoms, 45 k-points, light settings) to 41 s (41 atoms, 96 k-points, spin-polarised) on 16 vCPUs (AMD EPYC), summing to 7.4 min.", "r²SCAN+rVV10 relaxation, 11 runs: from 19 s (41 atoms, 84 k-points, 2 steps) to 2.9 min (41 atoms, 84 k-points, spin-polarised, 14 steps) on 16 vCPUs (AMD EPYC), summing to 12 min.", "r²SCAN+rVV10 single point with band energies, 3 runs (41 atoms, 96 k-points, spin-polarised): from 46 s (bands at 30 k-points) to 74 s (bands at 180 k-points) on 16 vCPUs (AMD EPYC), summing to 3.1 min.", "Together these used 6.1 vCPU-hours."]}}